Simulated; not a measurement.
{"formula": "BeCN2", "space_group": "I-4m2", "property": "point defect", "of": {"defect": "Fe on Be's site"}, "method": {"name": "r²SCAN supercell at one k-point, searched from several starting structures in PBEsol, corrected for its size, and set against HSE06's band edges", "program": "VASP 6.6.1, with our DFT code for the band edges and the permittivity, and pydefect 0.10.1 for the correction", "known_error": "Twenty-nine levels of Ti to Cu, nearly all in tetrahedral semiconductors, were 0.2 eV from measured ones on average, but both in gaps of over 3.5 eV were 0.8 too high; formation energies were 0.5 eV off for Schottky and Frenkel pairs, nearly all in halides, and a like calculation of neutral oxygen vacancies was 0.8 eV off."}, "notes": ["Charges from +4 to −4 were calculated, in a supercell of 80 atoms whose images lie 9.5 Å apart. There, at one mean-value k-point, away from Γ, VASP relaxed 49 defect structures with PBEsol, and then, with r²SCAN, the best at each charge that the defect held. A relaxation stops, often at its first step in the second functional, once it is predicted to gain under 4 meV more in the first or 8 meV in the second, and that gain is counted. One that runs out of steps may have up to 50 meV left. The size correction (after Kumagai and Oba) uses a static permittivity of 4.4 to 10.4 by axis.", "The remaining notes are on the crystal's structure and ground state.", "The gap in r²SCAN is typically 20 to 30% too narrow, by our tests."], "caution": "Some of these results are doubtful; see the notes after them.", "structure": {"cell": {"a": 2.97, "c": 8.571}, "sites": [["Be", "2a", 0, 0, 0], ["C", "2c", 0, 0.5, 0.25], ["N", "4f", 0, 0.5, 0.1076]], "relaxed_in": "r²SCAN", "starting_structure": "a calculated one from the Alexandria database"}, "values": {"host_band_gap_eV": 5.01, "stable_charges": [1, 0, -1, -2, -3], "further_charges_may_be_stable": true, "transition_levels": [{"charges": "+1/0", "above_valence_band_eV": 1.27, "below_conduction_band_eV": 3.73}, {"charges": "0/-1", "above_valence_band_eV": 3.44, "below_conduction_band_eV": 1.57}, {"charges": "-1/-2", "above_valence_band_eV": 4.72, "below_conduction_band_eV": 0.28}, {"charges": "-2/-3", "above_valence_band_eV": 4.83, "below_conduction_band_eV": 0.18}], "formation_energy_with_fermi_level_at_valence_band_top_eV": {"+1": -0.17, "0": 1.11, "-1": 4.54, "-2": 9.27, "-3": 14.1}, "formation_energy_with_fermi_level_in_mid_gap_eV": 1.11, "growth_for_these_energies": {"chemical_potentials_from_elements_at_0_K_eV": {"Fe": -0.21, "Be": -1.97}, "in_equilibrium_with": ["elemental C", "solid Be₃N₂ from the Materials Project", "solid FeN from the Materials Project"]}, "unpaired_electrons": {"+1": 5, "0": 4, "-1": 3, "-2": 2, "-3": 5}, "capture_of_a_carrier": {"charge_before": -1, "captures": "hole", "zero_phonon_line_eV": 3.44, "relaxation_energy_eV": 0.33, "mean_phonon_energy_meV": null, "huang_rhys_factor": null, "classical_barrier_to_nonradiative_capture_eV": null, "emission_peak_if_radiative_eV": 3.11, "emission_width_at_300_K_eV": 0.31}}, "ground_state": {"method": "r²SCAN", "program": "our DFT code", "energy_above_hull_meV_per_atom": 57, "magnetic_order": "none"}, "notes_on_the_results": {"notes": ["Aligned by the mean electrostatic potential, HSE06's valence-band top lies 0.53 eV below r²SCAN's, and its conduction-band bottom 0.35 eV above r²SCAN's, whose gap is 4.12 eV with the supercell's settings. Unless it is said below, a deep level stays put while those edges move, so its depth changes by that edge's shift.", "At a charge of 0, with four unpaired electrons and 93% of the atoms' spin on one Fe, it has 4 N at 2.01 Å, where Be had 4 N at 1.75 Å. At a charge of −1, with three unpaired electrons and 96% of the atoms' spin on one Fe, it has 4 N at 2.04 to 2.08 Å, where Be had 4 N at 1.75 Å. At a charge of +1, with five unpaired electrons and 84% of the atoms' spin on one Fe, it has 4 N at 1.95 Å, where Be had 4 N at 1.75 Å. At a charge of −2, with two unpaired electrons and 89% of the atoms' spin on one Fe, it has 3 N at 1.93 to 2.18 Å and 2 C at 1.96 Å, where Be had 4 N at 1.75 Å (of which 1 N is now 2.72 Å away), and lies 0.8 Å off the site. At a charge of −3, with five unpaired electrons and 80% of the atoms' spin on one Fe, it has 5 N at 2.05 to 2.30 Å and 1 Be at 2.35 Å, where Be had 4 N at 1.75 Å (of which 1 N is now 3.29 Å away), and lies 1.2 Å off the site, and 2 C atoms have moved 0.7 to 0.8 Å off their sites.", "By these energies the crystal can't form from N₂ at 1000 K and 1 bar (−1.03 eV for N), so the growth that needs the least of that gas is taken, whether or not it is the best.", "At a charge of −1 the defect can capture a hole from the valence-band top, which frees 3.44 eV. The atoms then move, by 1.3 amu^½ Å in mass-weighted distance, and give 0.33 eV to phonons, so the emission peaks at 3.11 eV. Of that relaxation, 0.27 eV is the correction for the cell's size, mostly for the ions' polarisation beyond it. The motion and its forces are only those within the cell. They relax too little within the cell for the phonons' energy to be told from noise, but by a classical estimate the band is 0.31 eV wide at half its height at 300 K. As it came, that energy is 222 meV, for a Huang–Rhys factor of 1.5, which is only for information. The two states' parabolas cross 7.3 eV up, which is the classical barrier to capture without light. Any error in HSE06's gap passes into these energies. This isn't the light of a transition within Fe's own d or f shells, which wasn't calculated. With so little relaxation the barrier can't be told from noise either. In our tests in GaN, this method's emission peaks were 0.15 to 0.9 eV too low.", "Where Fe has a partly filled d or f shell, its levels are less sure, since r²SCAN misplaces such a shell. At a charge of +2 a state with four unpaired electrons lay lowest in PBEsol, but had some of its charge in a band. So the one that was kept, with two unpaired electrons, may be an excited state, and that charge more stable than it seems. That near the conduction-band bottom, and at so high a charge, (−1/−2) and (−2/−3) may not lie in the gap at all, given the error of the correction for the cell's size.", "These numbers aren't settled, and are only for information. With the Fermi level at the valence-band top, the formation energy came out at 1.13 eV at a charge of +2.", "With the Fermi level at the valence-band top, the formation energy is 20.27 eV at a charge of −4. By these runs that charge is never stable, and in a larger cell the defect may not keep it.", "With the Fermi level less than 0.17 eV above the valence-band top, or less than 0.46 eV below the conduction-band bottom, its energy is below zero, so it would form until it had pushed the Fermi level back.", "The size correction reaches 2.2 eV, so the energy at a charge of −3 is less sure. The level (−1/−2) lies inside r²SCAN's own conduction band, and would leave the gap if it moved with that edge to HSE06's. The level (−2/−3) lies inside r²SCAN's own conduction band, and would leave the gap if it moved with that edge to HSE06's. By this method, the last electron at a charge of −2 and −3 is bound hardly more deeply, if at all, than one that traps itself in the perfect crystal, which gains perhaps 0.74 eV with its self-interaction avoided. So it may belong or pass to the host, and those charges may not be stable. The charge −2 is stable by only 0.05 eV, which is within this method's error, so it may not be stable at all. An electron that might trap itself beside it wasn't sought. Only the nearest neighbours are listed, so longer bonds may be left out. HSE06 often makes so wide a gap too narrow, by a few tenths of an eV or, in the widest, by over 2 eV, so levels may lie further from one edge or both than is given, and one just inside the true gap may be missed. The edges' error also passes into the formation energies of charged states, and of those with a shallow or localised carrier.", "The remaining notes are on the crystal's structure and ground state.", "The crystal lies 57 meV per atom above another structure of this formula, one from our own calculations in space group Cmc2_1."]}, "run_times": {"this_property": ["Our DFT code, r²SCAN single point (4 atoms, 243 k-points): 4 s on 4 vCPUs (AMD EPYC).", "Our DFT code, HSE06 single point with band energies (4 atoms, 147 k-points, bands at 4 k-points): 41 s on 16 vCPUs (AMD EPYC).", "Our DFT code, r²SCAN single point with band energies (4 atoms, 512 k-points, bands at 4 k-points): 4 s on 4 vCPUs (AMD EPYC).", "Our DFT code, r²SCAN DFPT Γ-point phonons, permittivity and Born charges with their ground state (4 atoms, 243 k-points, further k-points of its own for the field's response): 11 s on 4 vCPUs (AMD EPYC).", "pydefect, finite-size charge corrections, 55 runs: 2 to 8 s each on 4 vCPUs (AMD EPYC), summing to 3.4 min.", "Its runs, timed or not, include those on the perfect crystal, and any on an element, but not those behind its hull of competing phases."]}}